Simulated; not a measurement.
{"formula": "MgAl2", "space_group": "Fd-3m", "property": "orbital make-up of the electronic states", "method": {"name": "r²SCAN, with Löwdin's projections of the states", "program": "our DFT code", "known_error": "In our tests on 61 crystals, our DFT code and VASP agreed within 0.05 eV on a centre and 1 point on a share nine times in ten, but another choice of orbitals often changes a share by 10 to 60% of itself, and typically moves a centre by 0.1 eV, or by 0.3 for an early metal's d and 0.7 for a metal's p."}, "notes": ["Our DFT code projects the states on free atoms' orbitals, made orthogonal by Löwdin's method, and our own script averages over energy, so counts and shares are approximate.", "A shell's centre is the mean energy of the middle 80% of its filled states, over all its element's atoms, and its marks are the means around their 10% and 90% points. Its count includes its share of the bonds, so a formally empty shell has one too.", "Energies are from the Fermi level, and states are counted down to −17 eV. A shell may have gaps between its marks, so its centre is a mean and needn't be a level. Weight in a distant band can pull a mark far out, and the centre too.", "Densities of states are of both spins, and are converged to about 5%, except beside narrow peaks and in dips. Those at the Fermi level are averaged over about 0.1 eV, so beside a steep edge they take in its tail."], "caution": "Some of these results are doubtful; see the notes after them.", "values": {"filled_shells": {"Al 3p": {"electrons_per_atom": 2.5, "centre_eV": -3.79, "lower_mark_eV": -7.8, "upper_mark_eV": -0.7}}, "states_at_the_fermi_level_per_eV_per_atom": 0.33, "mean_states_per_eV_per_atom_in_ranges_from_the_fermi_level": {"−1.5 to 0 eV": 0.4, "−0.3 to 0 eV": 0.39, "0 to 0.3 eV": 0.31, "0 to 1.5 eV": 0.38}, "shares_at_the_fermi_level_percent": {"Al 3p": 56, "the rest": 44}, "states_at_the_fermi_level_per_eV_per_atom_of_its_element": {"Al 3p": 0.28}}, "structure": {"origin_choice": 2, "cell": {"a": 7.612}, "sites": [["Mg", "8a", 0.125, 0.125, 0.125], ["Al", "16d", 0.5, 0.5, 0.5]], "relaxed_in": "r²SCAN", "starting_structure": "a calculated one from the Alexandria database"}, "ground_state": {"method": "r²SCAN", "program": "our DFT code", "energy_above_hull_meV_per_atom": 1, "magnetic_order": "none"}, "notes_on_the_results": {"notes": ["Within 1.5 eV of the Fermi level the density of states, per eV and atom and averaged over about 0.1 eV, is highest (0.56) at −0.45 eV. Within 1.5 eV of the Fermi level it is lowest (0.30) at +0.25 eV.", "The rest of the states lies in shells that aren't named, such as most elements' outer s, or in no orbital, as between the atoms. At the Fermi level it is so large that the named shells are a poor description. Most metals' empty p shells aren't projected on, so their neighbours' counts and shares take in part of that weight."]}, "run_times": {"this_property": ["Our DFT code, r²SCAN single point with density of states (6 atoms, 8×8×8 k-mesh, 15×15×15 k-mesh for the density of states): 10 s on 4 vCPUs (AMD EPYC)."]}}